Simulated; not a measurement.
{"formula": "BaPt4Zn9", "space_group": "I4/mcm", "property": "orbital make-up of the electronic states", "method": {"name": "r²SCAN, with Löwdin's projections of the states", "program": "our DFT code", "known_error": "In our tests on 61 crystals, our DFT code and VASP agreed within 0.05 eV on a centre and 1 point on a share nine times in ten, but another choice of orbitals often changes a share by 10 to 60% of itself, and typically moves a centre by 0.1 eV, or by 0.3 for an early metal's d and 0.7 for a metal's p."}, "notes": ["Our DFT code projects the states on free atoms' orbitals, made orthogonal by Löwdin's method, and our own script averages over energy, so counts and shares are approximate.", "A shell's centre is the mean energy of the middle 80% of its filled states, over all its element's atoms, and its marks are the means around their 10% and 90% points. Its count includes its share of the bonds, so a formally empty shell has one too.", "In our tests against measurement (in arXiv:1505.05245 and arXiv:2007.11150), r²SCAN put the d states of Zn and Cd 1.6 to 3.2 eV too high.", "Energies are from the Fermi level, and states are counted down to −12 eV, or −17 for Ba 5p and Zn 3d. A shell may have gaps between its marks, so its centre is a mean and needn't be a level. Weight in a distant band can pull a mark far out, and the centre too.", "Densities of states are of both spins, and are converged to about 5%, except beside narrow peaks and in dips. Those at the Fermi level are averaged over about 0.1 eV, so beside a steep edge they take in its tail.", "The empty d shell of Ba is projected on for the shares, and not for the counts.", "The d shell of Ba is wide enough to take in part of the neighbours' states, so its weight at the Fermi level can be too high.", "These states are calculated without spin–orbit coupling, which would split Ba 5p and Pt 5d."], "caution": "Some of these results are doubtful; see the notes after them.", "values": {"filled_shells": {"Ba 5p": {"electrons_per_atom": 6.0, "centre_eV": -13.27, "lower_mark_eV": -13.3, "upper_mark_eV": -12.7}, "Pt 5d": {"electrons_per_atom": 9.4, "centre_eV": -3.31, "lower_mark_eV": -5.6, "upper_mark_eV": -1.9}, "Zn 3d": {"electrons_per_atom": 10.0, "centre_eV": -7.47, "lower_mark_eV": -8.1, "upper_mark_eV": -6.8}}, "states_at_the_fermi_level_per_eV_per_atom": 0.41, "mean_states_per_eV_per_atom_in_ranges_from_the_fermi_level": {"−1.5 to 0 eV": 0.36, "−0.3 to 0 eV": 0.42, "0 to 0.3 eV": 0.38, "0 to 1.5 eV": 0.32}, "shares_at_the_fermi_level_percent": {"Pt 5d": 18, "Ba 5d": 13, "Zn 3d": 2, "the rest": 67}, "states_at_the_fermi_level_per_eV_per_atom_of_its_element": {"Ba 5d": 0.77, "Pt 5d": 0.26, "Zn 3d": 0.011}}, "structure": {"cell": {"a": 8.64, "c": 12.358}, "sites": [["Ba", "4a", 0, 0, 0.25], ["Pt", "16l", 0.1737, 0.6737, 0.1172], ["Zn", "4d", 0, 0.5, 0], ["Zn", "16k", 0.0658, 0.1996, 0], ["Zn", "16l", 0.1231, 0.6231, 0.3174]], "relaxed_in": "r²SCAN", "starting_structure": "a guess, made by putting other elements into another crystal's structure, and relaxing or resizing it with learned potentials"}, "ground_state": {"method": "r²SCAN", "program": "our DFT code", "energy_above_hull_meV_per_atom": 0, "magnetic_order": "none"}, "notes_on_the_results": {"notes": ["Within 1.5 eV of the Fermi level the density of states, per eV and atom and averaged over about 0.1 eV, is highest (0.42) at −0.10 eV. Within 1.5 eV of the Fermi level it is lowest (0.18) at the upper end of that range.", "The rest of the states lies in shells that aren't named, such as most elements' outer s, or in no orbital, as between the atoms. At the Fermi level it is so large that the named shells are a poor description. Most metals' empty p shells aren't projected on, so their neighbours' counts and shares take in part of that weight."]}, "run_times": {"this_property": ["Our DFT code, r²SCAN single point with density of states, 2 runs (28 atoms, 6×6×6 k-mesh, 11×11×11 k-mesh for the density of states): 1.7 min each on 16 vCPUs (Intel Xeon).", "Of these, the runs added for the analysis of the shells (methods run: r²SCAN) used 27 vCPU-minutes.", "Of these, the runs added for the analysis of the Fermi level (methods run: r²SCAN) used 27 vCPU-minutes.", "A calculation may also rest on runs that weren't added for it."]}}